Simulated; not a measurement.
{"series": "B crossing amorphous conductors", "what_changes": "the host", "about": "These values are gathered from the members' own records, and the series may have further members that aren't given here. A pair of members is compared in the methods that have both. The methods disagree on it if two put it in opposite orders, each by more than any stated margin, and it's otherwise too close to tell if one is within that margin. Signs are counted likewise. A percentage is null where the mean size is within the margin. Agreement between methods doesn't show that they're right.", "quantities": [{"quantity": "the solution energy at a cell's lowest site, from the element's gas (or diamond, or α-boron), in eV", "methods_and_checks": [{"for": ["amorphous Al₆₀Ti₄₀", "amorphous Ru₅₀Ta₅₀", "amorphous Ti₆₀Ni₄₀"], "about": "Plane-wave PAW DFT in VASP 6.6.1, as means over periodic cells of 100 to 120 atoms that learned potentials quenched. The learned potential PET-MAD-S 1.6 mapped the guest's sites and hops. r²SCAN chose among them, and relaxed the lowest site and the highest saddle. PBEsol and RPBE are single points on those structures, scaled to their own volumes of the host, and may themselves prefer others. No value includes vibrations, and the search can miss a lower site or chain. Between the cells of one glass, the activation energy of diffusion has a standard deviation of about 15%. The solution energy's is 0.06 eV for H in alloys and 0.2 eV in nitrides and carbides (of a typical 0.4 eV), 0.2 to 0.3 eV for N, O and F (about 10%), 0.3 to 0.4 eV for B, C and Cl (35 to 50%), and 0.2, 0.45 and 0.7 eV for He, S and Ar (about 20%). Br's is 0.7 eV, as large as its typical value. A smaller difference between two hosts may be chance. Its check against one experiment passed, which shows little. For B in a Ti–Ni glass, r²SCAN's activation energy of diffusion was 19% too low, and the effective barrier from D at 644 K was 3% too high, for marks of 25% that were set beforehand. That measurement was known to us, and the glass's own atoms probably move with the B. No other host or quantity was checked."}, {"for": ["amorphous Co₂₀Fe₆₀B₂₀", "amorphous Co₅₀Ti₅₀", "amorphous Co₅₅W₄₅", "amorphous Co₆₉W₁₄P₁₇"], "about": "Plane-wave PAW DFT in VASP 6.6.1, as means over periodic cells of 100 to 120 atoms that learned potentials quenched. The learned potential PET-OMat-S 1.0 mapped the guest's sites and hops. PBEsol chose among them, and relaxed the lowest site and the highest saddle. r²SCAN and RPBE are single points on those structures, scaled to their own volumes of the host, and may themselves prefer others. r²SCAN overstates this host's moments. No value includes vibrations, and the search can miss a lower site or chain. Between the cells of one glass, the activation energy of diffusion has a standard deviation of about 15%. The solution energy's is 0.06 eV for H in alloys and 0.2 eV in nitrides and carbides (of a typical 0.4 eV), 0.2 to 0.3 eV for N, O and F (about 10%), 0.3 to 0.4 eV for B, C and Cl (35 to 50%), and 0.2, 0.45 and 0.7 eV for He, S and Ar (about 20%). Br's is 0.7 eV, as large as its typical value. A smaller difference between two hosts may be chance. Its check against one experiment passed, which shows little. For B in a Ti–Ni glass, r²SCAN's activation energy of diffusion was 19% too low, and the effective barrier from D at 644 K was 3% too high, for marks of 25% that were set beforehand. That measurement was known to us, and the glass's own atoms probably move with the B. No other host or quantity was checked."}, {"for": ["amorphous MoN", "amorphous TaN", "amorphous Ta₂N", "amorphous Ta₃₆Si₁₄N₅₀", "amorphous Ta₄N₅", "amorphous TiN", "amorphous TiSi", "amorphous Ti₃₅Al₁₅N₅₀", "amorphous Ti₃₅Si₂₂N₄₃", "amorphous Ti₃₇Al₂₇C₃₆", "amorphous Ti₄₂Si₈N₅₀", "amorphous WN", "amorphous WSi₂", "amorphous W₂N"], "about": "Plane-wave PAW DFT in VASP 6.6.1, as means over periodic cells of 100 to 120 atoms that learned potentials quenched. The learned potential PET-MAD-S 1.6 mapped the guest's sites and hops. r²SCAN chose among them, and relaxed the lowest site and the highest saddle. PBEsol and RPBE are single points on those structures, scaled to their own volumes of the host, and may themselves prefer others. No value includes vibrations, and the search can miss a lower site or chain. Between the cells of one glass, the activation energy of diffusion has a standard deviation of about 15%. The solution energy's is 0.06 eV for H in alloys and 0.2 eV in nitrides and carbides (of a typical 0.4 eV), 0.2 to 0.3 eV for N, O and F (about 10%), 0.3 to 0.4 eV for B, C and Cl (35 to 50%), and 0.2, 0.45 and 0.7 eV for He, S and Ar (about 20%). Br's is 0.7 eV, as large as its typical value. A smaller difference between two hosts may be chance. This sort of case hasn't been checked against measurements. For H in metallic glasses, the same calculation mostly gave barriers that were too high, by 30 to 80%, and too low a D."}], "members": [{"member": "amorphous Al₆₀Ti₄₀", "note": "Its record lists doubts.", "r²SCAN": -0.98, "PBEsol": -0.95, "RPBE": -0.8}, {"member": "amorphous Co₂₀Fe₆₀B₂₀"}, {"member": "amorphous Co₅₀Ti₅₀"}, {"member": "amorphous Co₅₅W₄₅"}, {"member": "amorphous Co₆₉W₁₄P₁₇"}, {"member": "amorphous MoN", "note": "Its record lists doubts.", "r²SCAN": -0.74, "PBEsol": -0.81, "RPBE": -0.59}, {"member": "amorphous Ru₅₀Ta₅₀", "note": "Its record lists doubts.", "r²SCAN": -1.3, "PBEsol": -1.36, "RPBE": -1.23}, {"member": "amorphous TaN", "note": "Its record lists doubts.", "r²SCAN": -0.69, "PBEsol": -0.6, "RPBE": -0.64}, {"member": "amorphous Ta₂N", "note": "Its record lists doubts.", "r²SCAN": -1.66, "PBEsol": -1.64, "RPBE": -1.51}, {"member": "amorphous Ta₃₆Si₁₄N₅₀", "note": "Its record lists doubts.", "r²SCAN": -0.41, "PBEsol": -0.52, "RPBE": -0.37}, {"member": "amorphous Ta₄N₅", "note": "Its record lists doubts.", "r²SCAN": -0.5, "PBEsol": -0.8, "RPBE": -0.43}, {"member": "amorphous TiN", "note": "Its record lists doubts.", "r²SCAN": -0.28, "PBEsol": -0.33, "RPBE": -0.1}, {"member": "amorphous TiSi", "note": "Its record lists doubts.", "r²SCAN": -0.75, "PBEsol": -0.79, "RPBE": -0.65}, {"member": "amorphous Ti₃₅Al₁₅N₅₀", "note": "Its record lists doubts."}, {"member": "amorphous Ti₃₅Si₂₂N₄₃", "note": "Its record lists doubts.", "r²SCAN": -0.29, "PBEsol": -0.15, "RPBE": -0.12}, {"member": "amorphous Ti₃₇Al₂₇C₃₆", "note": "Its record lists doubts.", "r²SCAN": -0.97, "PBEsol": -0.95, "RPBE": -0.82}, {"member": "amorphous Ti₄₂Si₈N₅₀", "note": "Its record lists doubts.", "r²SCAN": -0.94, "PBEsol": -1.04, "RPBE": -0.85}, {"member": "amorphous Ti₆₀Ni₄₀", "note": "Its record lists doubts.", "r²SCAN": -1.37, "PBEsol": -1.43, "RPBE": -1.24}, {"member": "amorphous WN", "note": "Its record lists doubts.", "r²SCAN": -1.13, "PBEsol": -1.19, "RPBE": -1.01}, {"member": "amorphous WSi₂", "note": "Its record lists doubts.", "r²SCAN": -0.17, "PBEsol": -0.11, "RPBE": -0.11}, {"member": "amorphous W₂N", "note": "Its record lists doubts.", "r²SCAN": -1.53, "PBEsol": -1.51, "RPBE": -1.44}]}, {"quantity": "the activation energy of permeation: the highest saddle on the lowest endless chain, from the element's gas (or diamond, or α-boron), in eV", "methods_and_checks": [{"for": ["amorphous Al₆₀Ti₄₀", "amorphous Ru₅₀Ta₅₀", "amorphous Ti₆₀Ni₄₀"], "about": "Plane-wave PAW DFT in VASP 6.6.1, as means over periodic cells of 100 to 120 atoms that learned potentials quenched. The learned potential PET-MAD-S 1.6 mapped the guest's sites and hops. r²SCAN chose among them, and relaxed the lowest site and the highest saddle. PBEsol and RPBE are single points on those structures, scaled to their own volumes of the host, and may themselves prefer others. No value includes vibrations, and the search can miss a lower site or chain. Between the cells of one glass, the activation energy of diffusion has a standard deviation of about 15%. The solution energy's is 0.06 eV for H in alloys and 0.2 eV in nitrides and carbides (of a typical 0.4 eV), 0.2 to 0.3 eV for N, O and F (about 10%), 0.3 to 0.4 eV for B, C and Cl (35 to 50%), and 0.2, 0.45 and 0.7 eV for He, S and Ar (about 20%). Br's is 0.7 eV, as large as its typical value. A smaller difference between two hosts may be chance. Its check against one experiment passed, which shows little. For B in a Ti–Ni glass, r²SCAN's activation energy of diffusion was 19% too low, and the effective barrier from D at 644 K was 3% too high, for marks of 25% that were set beforehand. That measurement was known to us, and the glass's own atoms probably move with the B. No other host or quantity was checked."}, {"for": ["amorphous Co₂₀Fe₆₀B₂₀", "amorphous Co₅₀Ti₅₀", "amorphous Co₅₅W₄₅", "amorphous Co₆₉W₁₄P₁₇"], "about": "Plane-wave PAW DFT in VASP 6.6.1, as means over periodic cells of 100 to 120 atoms that learned potentials quenched. The learned potential PET-OMat-S 1.0 mapped the guest's sites and hops. PBEsol chose among them, and relaxed the lowest site and the highest saddle. r²SCAN and RPBE are single points on those structures, scaled to their own volumes of the host, and may themselves prefer others. r²SCAN overstates this host's moments. No value includes vibrations, and the search can miss a lower site or chain. Between the cells of one glass, the activation energy of diffusion has a standard deviation of about 15%. The solution energy's is 0.06 eV for H in alloys and 0.2 eV in nitrides and carbides (of a typical 0.4 eV), 0.2 to 0.3 eV for N, O and F (about 10%), 0.3 to 0.4 eV for B, C and Cl (35 to 50%), and 0.2, 0.45 and 0.7 eV for He, S and Ar (about 20%). Br's is 0.7 eV, as large as its typical value. A smaller difference between two hosts may be chance. Its check against one experiment passed, which shows little. For B in a Ti–Ni glass, r²SCAN's activation energy of diffusion was 19% too low, and the effective barrier from D at 644 K was 3% too high, for marks of 25% that were set beforehand. That measurement was known to us, and the glass's own atoms probably move with the B. No other host or quantity was checked."}, {"for": ["amorphous MoN", "amorphous TaN", "amorphous Ta₂N", "amorphous Ta₃₆Si₁₄N₅₀", "amorphous Ta₄N₅", "amorphous TiN", "amorphous TiSi", "amorphous Ti₃₅Al₁₅N₅₀", "amorphous Ti₃₅Si₂₂N₄₃", "amorphous Ti₃₇Al₂₇C₃₆", "amorphous Ti₄₂Si₈N₅₀", "amorphous WN", "amorphous WSi₂", "amorphous W₂N"], "about": "Plane-wave PAW DFT in VASP 6.6.1, as means over periodic cells of 100 to 120 atoms that learned potentials quenched. The learned potential PET-MAD-S 1.6 mapped the guest's sites and hops. r²SCAN chose among them, and relaxed the lowest site and the highest saddle. PBEsol and RPBE are single points on those structures, scaled to their own volumes of the host, and may themselves prefer others. No value includes vibrations, and the search can miss a lower site or chain. Between the cells of one glass, the activation energy of diffusion has a standard deviation of about 15%. The solution energy's is 0.06 eV for H in alloys and 0.2 eV in nitrides and carbides (of a typical 0.4 eV), 0.2 to 0.3 eV for N, O and F (about 10%), 0.3 to 0.4 eV for B, C and Cl (35 to 50%), and 0.2, 0.45 and 0.7 eV for He, S and Ar (about 20%). Br's is 0.7 eV, as large as its typical value. A smaller difference between two hosts may be chance. This sort of case hasn't been checked against measurements. For H in metallic glasses, the same calculation mostly gave barriers that were too high, by 30 to 80%, and too low a D."}], "members": [{"member": "amorphous Al₆₀Ti₄₀", "note": "Its record lists doubts.", "r²SCAN": 1.08, "PBEsol": 1.15, "RPBE": 1.06}, {"member": "amorphous Co₂₀Fe₆₀B₂₀"}, {"member": "amorphous Co₅₀Ti₅₀"}, {"member": "amorphous Co₅₅W₄₅"}, {"member": "amorphous Co₆₉W₁₄P₁₇"}, {"member": "amorphous MoN", "note": "Its record lists doubts.", "r²SCAN": 1.98, "PBEsol": 1.85, "RPBE": 1.91}, {"member": "amorphous Ru₅₀Ta₅₀", "note": "Its record lists doubts.", "r²SCAN": 0.7, "PBEsol": 0.64, "RPBE": 0.61}, {"member": "amorphous TaN", "note": "Its record lists doubts.", "r²SCAN": 2.69, "PBEsol": 2.53, "RPBE": 2.42}, {"member": "amorphous Ta₂N", "note": "Its record lists doubts.", "r²SCAN": 1.7, "PBEsol": 1.47, "RPBE": 1.58}, {"member": "amorphous Ta₃₆Si₁₄N₅₀", "note": "Its record lists doubts.", "r²SCAN": 2.35, "PBEsol": 1.98, "RPBE": 2.18}, {"member": "amorphous Ta₄N₅", "note": "Its record lists doubts.", "r²SCAN": 2.52, "PBEsol": 2.07, "RPBE": 2.34}, {"member": "amorphous TiN", "note": "Its record lists doubts.", "r²SCAN": 2.35, "PBEsol": 2.13, "RPBE": 2.22}, {"member": "amorphous TiSi", "note": "Its record lists doubts.", "r²SCAN": 1.4, "PBEsol": 1.38, "RPBE": 1.29}, {"member": "amorphous Ti₃₅Al₁₅N₅₀", "note": "Its record lists doubts.", "r²SCAN": 2.53, "PBEsol": 2.34, "RPBE": 2.36}, {"member": "amorphous Ti₃₅Si₂₂N₄₃", "note": "Its record lists doubts.", "r²SCAN": 2.05, "PBEsol": 1.87, "RPBE": 1.93}, {"member": "amorphous Ti₃₇Al₂₇C₃₆", "note": "Its record lists doubts.", "r²SCAN": 1.47, "PBEsol": 1.5, "RPBE": 1.43}, {"member": "amorphous Ti₄₂Si₈N₅₀", "note": "Its record lists doubts.", "r²SCAN": 2.22, "PBEsol": 1.89, "RPBE": 2.02}, {"member": "amorphous Ti₆₀Ni₄₀", "note": "Its record lists doubts.", "r²SCAN": 0.37, "PBEsol": 0.33, "RPBE": 0.35}, {"member": "amorphous WN", "note": "Its record lists doubts.", "r²SCAN": 2.14, "PBEsol": 1.88, "RPBE": 1.98}, {"member": "amorphous WSi₂", "note": "Its record lists doubts.", "r²SCAN": 1.85, "PBEsol": 1.76, "RPBE": 1.7}, {"member": "amorphous W₂N", "note": "Its record lists doubts.", "r²SCAN": 1.58, "PBEsol": 1.53, "RPBE": 1.46}]}, {"quantity": "the activation energy of diffusion: the highest saddle on the lowest endless chain, over the lowest site, in eV", "methods_and_checks": [{"for": ["amorphous Al₆₀Ti₄₀", "amorphous Ru₅₀Ta₅₀", "amorphous Ti₆₀Ni₄₀"], "about": "Plane-wave PAW DFT in VASP 6.6.1, as means over periodic cells of 100 to 120 atoms that learned potentials quenched. The learned potential PET-MAD-S 1.6 mapped the guest's sites and hops. r²SCAN chose among them, and relaxed the lowest site and the highest saddle. PBEsol and RPBE are single points on those structures, scaled to their own volumes of the host, and may themselves prefer others. No value includes vibrations, and the search can miss a lower site or chain. Between the cells of one glass, the activation energy of diffusion has a standard deviation of about 15%. The solution energy's is 0.06 eV for H in alloys and 0.2 eV in nitrides and carbides (of a typical 0.4 eV), 0.2 to 0.3 eV for N, O and F (about 10%), 0.3 to 0.4 eV for B, C and Cl (35 to 50%), and 0.2, 0.45 and 0.7 eV for He, S and Ar (about 20%). Br's is 0.7 eV, as large as its typical value. A smaller difference between two hosts may be chance. Its check against one experiment passed, which shows little. For B in a Ti–Ni glass, r²SCAN's activation energy of diffusion was 19% too low, and the effective barrier from D at 644 K was 3% too high, for marks of 25% that were set beforehand. That measurement was known to us, and the glass's own atoms probably move with the B. No other host or quantity was checked."}, {"for": ["amorphous Co₂₀Fe₆₀B₂₀", "amorphous Co₅₀Ti₅₀", "amorphous Co₅₅W₄₅", "amorphous Co₆₉W₁₄P₁₇"], "about": "Plane-wave PAW DFT in VASP 6.6.1, as means over periodic cells of 100 to 120 atoms that learned potentials quenched. The learned potential PET-OMat-S 1.0 mapped the guest's sites and hops. PBEsol chose among them, and relaxed the lowest site and the highest saddle. r²SCAN and RPBE are single points on those structures, scaled to their own volumes of the host, and may themselves prefer others. r²SCAN overstates this host's moments. No value includes vibrations, and the search can miss a lower site or chain. Between the cells of one glass, the activation energy of diffusion has a standard deviation of about 15%. The solution energy's is 0.06 eV for H in alloys and 0.2 eV in nitrides and carbides (of a typical 0.4 eV), 0.2 to 0.3 eV for N, O and F (about 10%), 0.3 to 0.4 eV for B, C and Cl (35 to 50%), and 0.2, 0.45 and 0.7 eV for He, S and Ar (about 20%). Br's is 0.7 eV, as large as its typical value. A smaller difference between two hosts may be chance. Its check against one experiment passed, which shows little. For B in a Ti–Ni glass, r²SCAN's activation energy of diffusion was 19% too low, and the effective barrier from D at 644 K was 3% too high, for marks of 25% that were set beforehand. That measurement was known to us, and the glass's own atoms probably move with the B. No other host or quantity was checked."}, {"for": ["amorphous MoN", "amorphous TaN", "amorphous Ta₂N", "amorphous Ta₃₆Si₁₄N₅₀", "amorphous Ta₄N₅", "amorphous TiN", "amorphous TiSi", "amorphous Ti₃₅Al₁₅N₅₀", "amorphous Ti₃₅Si₂₂N₄₃", "amorphous Ti₃₇Al₂₇C₃₆", "amorphous Ti₄₂Si₈N₅₀", "amorphous WN", "amorphous WSi₂", "amorphous W₂N"], "about": "Plane-wave PAW DFT in VASP 6.6.1, as means over periodic cells of 100 to 120 atoms that learned potentials quenched. The learned potential PET-MAD-S 1.6 mapped the guest's sites and hops. r²SCAN chose among them, and relaxed the lowest site and the highest saddle. PBEsol and RPBE are single points on those structures, scaled to their own volumes of the host, and may themselves prefer others. No value includes vibrations, and the search can miss a lower site or chain. Between the cells of one glass, the activation energy of diffusion has a standard deviation of about 15%. The solution energy's is 0.06 eV for H in alloys and 0.2 eV in nitrides and carbides (of a typical 0.4 eV), 0.2 to 0.3 eV for N, O and F (about 10%), 0.3 to 0.4 eV for B, C and Cl (35 to 50%), and 0.2, 0.45 and 0.7 eV for He, S and Ar (about 20%). Br's is 0.7 eV, as large as its typical value. A smaller difference between two hosts may be chance. This sort of case hasn't been checked against measurements. For H in metallic glasses, the same calculation mostly gave barriers that were too high, by 30 to 80%, and too low a D."}], "members": [{"member": "amorphous Al₆₀Ti₄₀", "note": "Its record lists doubts.", "r²SCAN": 2.07, "PBEsol": 2.1, "RPBE": 1.86}, {"member": "amorphous Co₂₀Fe₆₀B₂₀"}, {"member": "amorphous Co₅₀Ti₅₀"}, {"member": "amorphous Co₅₅W₄₅"}, {"member": "amorphous Co₆₉W₁₄P₁₇"}, {"member": "amorphous MoN", "note": "Its record lists doubts.", "r²SCAN": 2.72, "PBEsol": 2.67, "RPBE": 2.5}, {"member": "amorphous Ru₅₀Ta₅₀", "note": "Its record lists doubts.", "r²SCAN": 2.0, "PBEsol": 2.0, "RPBE": 1.84}, {"member": "amorphous TaN", "note": "Its record lists doubts.", "r²SCAN": 3.38, "PBEsol": 3.13, "RPBE": 3.06}, {"member": "amorphous Ta₂N", "note": "Its record lists doubts.", "r²SCAN": 3.36, "PBEsol": 3.11, "RPBE": 3.09}, {"member": "amorphous Ta₃₆Si₁₄N₅₀", "note": "Its record lists doubts.", "r²SCAN": 2.76, "PBEsol": 2.5, "RPBE": 2.55}, {"member": "amorphous Ta₄N₅", "note": "Its record lists doubts.", "PBEsol": 2.87, "RPBE": 2.78}, {"member": "amorphous TiN", "note": "Its record lists doubts.", "r²SCAN": 2.63, "PBEsol": 2.46, "RPBE": 2.32}, {"member": "amorphous TiSi", "note": "Its record lists doubts.", "r²SCAN": 2.14, "PBEsol": 2.17, "RPBE": 1.94}, {"member": "amorphous Ti₃₅Al₁₅N₅₀", "note": "Its record lists doubts."}, {"member": "amorphous Ti₃₅Si₂₂N₄₃", "note": "Its record lists doubts.", "r²SCAN": 2.34, "PBEsol": 2.02, "RPBE": 2.04}, {"member": "amorphous Ti₃₇Al₂₇C₃₆", "note": "Its record lists doubts.", "r²SCAN": 2.44, "PBEsol": 2.44, "RPBE": 2.26}, {"member": "amorphous Ti₄₂Si₈N₅₀", "note": "Its record lists doubts.", "r²SCAN": 3.16, "PBEsol": 2.94, "RPBE": 2.88}, {"member": "amorphous Ti₆₀Ni₄₀", "note": "Its record lists doubts.", "r²SCAN": 1.74, "PBEsol": 1.76, "RPBE": 1.59}, {"member": "amorphous WN", "note": "Its record lists doubts.", "r²SCAN": 3.28, "RPBE": 2.99}, {"member": "amorphous WSi₂", "note": "Its record lists doubts.", "r²SCAN": 2.02, "PBEsol": 1.88, "RPBE": 1.81}, {"member": "amorphous W₂N", "note": "Its record lists doubts.", "r²SCAN": 3.11, "PBEsol": 3.04, "RPBE": 2.9}]}]}